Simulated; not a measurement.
{"formula": "GeV4Se4S4", "space_group": "F-43m", "property": "magnetic moments under pressure", "method": {"name": "r²SCAN, from cells of slightly less and more volume with the shape and atoms relaxed, at 0 K", "program": "dft", "known_error": "In our tests of r²SCAN on three strongly magnetic metals, the net moment's fall with pressure was within 12% of the measured one in two of them, but three times too small in YFe₂, and in 29 crystals whose d ln m/d ln V was 1 or more, another meta-GGA found no magnetic order in half, and typically differed by a factor of two in the rest."}, "notes": ["The remaining notes are on the crystal's structure and ground state.", "Without a U, r²SCAN can turn an insulating sulfide or selenide with moments into a metal, as r²SCAN did GaV₄S₈ in our tests, though most such metals had no gap in HSE06 either.", "r²SCAN can give a metal moments that are too large, or that the real one lacks, and can choose the wrong order."], "caution": "Some of these results are doubtful; see the notes after them.", "values": {"log_moment_slope_with_log_volume": 0.45, "hydrostatic_bulk_modulus_GPa": 66.5}, "structure": {"cell": {"a": 10.05}, "sites": [["Ge", "4a", 0, 0, 0], ["V", "16e", 0.3866, 0.3866, 0.3866], ["Se", "16e", 0.6295, 0.6295, 0.6295], ["S", "16e", 0.1368, 0.1368, 0.1368]], "relaxed_in": "r²SCAN", "starting_structure": "a calculated one from the Open Quantum Materials Database"}, "ground_state": {"method": "r²SCAN", "program": "dft", "energy_above_hull_meV_per_atom": 74, "magnetic_order": "ferromagnetic"}, "notes_on_the_results": {"notes": ["With 2% less and more volume (steps of 0.02 in ln V), and the shape and atoms relaxed, in the same magnetic order, the pressure changes by +1.38 and −1.28 GPa, which is a bulk modulus of 66.5 GPa.", "The integral of the spin density's size, which is 0.71 μB per atom, changes by −0.95% when squeezed and by +0.84% when stretched, so d ln m/d ln V is 0.45. The net moment changes by −0.017 and +0.003 μB per formula unit.", "Its elastic constants didn't settle whether the structure is mechanically stable, and these results are for it with its symmetry kept.", "The remaining notes are on the crystal's structure and ground state.", "A distortion to a lower symmetry strains the crystal by up to 0.8% and shifts atoms by up to 0.06 Å, which is averaged out in the structure that is given."]}, "run_times": {"this_property": ["r²SCAN relaxation in a fixed cell, 7 runs (13 atoms, 7×7×7 k-mesh, spin-polarised): from 40 s (1 step) to 91 s (5 steps) on 16 vCPUs (Intel Xeon), summing to 7.6 min."]}}